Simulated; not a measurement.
{"formula": "CuZn2AlSe4", "space_group": "I-42m", "property": "point defect", "of": {"defect": "Co on Zn's site"}, "method": {"name": "r²SCAN supercell at one k-point, searched from several starting structures in PBEsol, corrected for its size, and set against HSE06's band edges", "program": "VASP 6.6.1, with our DFT code for the band edges and the permittivity, and pydefect 0.10.1 for the correction", "known_error": "Twenty-nine levels of Ti to Cu, nearly all in tetrahedral semiconductors, were 0.2 eV from measured ones on average, but both in gaps of over 3.5 eV were 0.8 too high; formation energies were 0.5 eV off for Schottky and Frenkel pairs, nearly all in halides, and a like calculation of neutral oxygen vacancies was 0.8 eV off."}, "notes": ["Where Co has a partly filled d or f shell, its levels are less sure, since r²SCAN misplaces such a shell.", "Only the nearest neighbours are listed, so longer bonds may be left out.", "The remaining notes are on the crystal's structure and ground state.", "r²SCAN puts Cu's and Ag's filled d levels too high, so such a compound's gap is typically 0.6 to 1.1 eV too narrow, and can close."], "caution": "Some of these results are doubtful; see the notes after them.", "values": {"host_band_gap_eV": 2.24, "stable_charges": [0, -1], "transition_levels": [{"charges": "0/-1", "above_valence_band_eV": 1.95, "below_conduction_band_eV": 0.29}], "formation_energy_with_fermi_level_at_valence_band_top_eV": {"0": -0.08, "-1": 1.86, "-2": 5.09}, "formation_energy_with_fermi_level_in_mid_gap_eV": -0.08, "growth_for_these_energies": {"favours_the_defect": "most", "chemical_potentials_from_elements_at_0_K_eV": {"Co": 0.0, "Zn": -1.09}, "in_equilibrium_with": ["elemental Co", "solid CuAlSe₂ from the Materials Project", "solid ZnAl₂Se₄ from the Materials Project", "solid CuCo₂Se₄ (structure by analogy)"]}, "unpaired_electrons": {"0": 3, "-1": 2}, "capture_of_a_carrier": {"charge_before": -1, "captures": "hole", "zero_phonon_line_eV": 1.95, "relaxation_energy_eV": 0.18, "mean_phonon_energy_meV": 27, "huang_rhys_factor": 6.7, "classical_barrier_to_nonradiative_capture_eV": 4.3, "emission_peak_if_radiative_eV": 1.77, "emission_width_at_300_K_eV": 0.24}}, "structure": {"cell": {"a": 5.633, "c": 11.182}, "sites": [["Cu", "2a", 0, 0, 0], ["Zn", "4d", 0, 0.5, 0.25], ["Al", "2b", 0, 0, 0.5], ["Se", "8i", 0.2485, 0.2485, 0.3781]], "relaxed_in": "r²SCAN", "starting_structure": "a calculated one, made by putting other elements into a structure from the Materials Project or the Crystallography Open Database and relaxing it with the learned potential PET-OMat"}, "ground_state": {"method": "r²SCAN", "program": "our DFT code", "energy_above_hull_meV_per_atom": 0, "magnetic_order": "none"}, "notes_on_the_results": {"notes": ["Charges from +3 to −3 were calculated, in a supercell of 48 atoms whose images lie 10.5 Å apart. There, at one mean-value k-point, away from Γ, VASP relaxed 36 defect structures with PBEsol, and then, with r²SCAN, the best at each charge that the defect held. A relaxation stops, often at its first step in the second functional, once it is predicted to gain under 4 meV more in the first or 8 meV in the second, and that gain is counted. One that runs out of steps may have up to 50 meV left. The size correction (after Kumagai and Oba) uses a static permittivity of 9.3.", "Aligned by the mean electrostatic potential, HSE06's valence-band top lies 0.62 eV below r²SCAN's, and its conduction-band bottom 0.15 eV above r²SCAN's, whose gap is 1.47 eV with the supercell's settings. Unless it is said below, a deep level stays put while those edges move, so its depth changes by that edge's shift.", "No positive state was found to be stable in the gap (though the crossing (+3/0) lies only 0.37 eV inside the valence band).", "At a charge of 0, with three unpaired electrons and 87% of the atoms' spin on one Co, it has 4 Se at 2.42 Å, where Zn had 4 Se at 2.45 Å. At a charge of −1, with two unpaired electrons and 96% of the atoms' spin on one Co, it has 4 Se at 2.39 to 2.44 Å, where Zn had 4 Se at 2.45 Å.", "At a charge of −1 the defect can capture a hole from the valence-band top, which frees 1.95 eV. The atoms then move, by 2.2 amu^½ Å in mass-weighted distance, and give 0.18 eV to phonons, so the emission peaks at 1.77 eV. Of that relaxation, 0.08 eV is the correction for the cell's size, mostly for the ions' polarisation beyond it. The motion and its forces are only those within the cell. By the forces that set off that motion, the phonons' mean energy is 27 meV, and so the Huang–Rhys factor is 6.7. That makes the band 0.17 eV wide at half its height in the cold, and 0.24 eV at 300 K. The two states' parabolas cross 4.3 eV up, which is the classical barrier to capture without light. Any error in HSE06's gap passes into these energies. Stiff modes rule the phonons' mean energy, so the Huang–Rhys factor is a lower bound. This isn't the light of a transition within Co's own d or f shells, which wasn't calculated. In our tests in GaN, this method's emission peaks were 0.15 to 0.9 eV too low.", "With the Fermi level at the valence-band top, the formation energy is 1.03 eV at a charge of +3 and 8.83 eV at −3. By these runs those charges are never stable, and in a larger cell the defect may not keep them.", "With the Fermi level less than 0.37 eV below the conduction-band bottom its energy is below zero, so it would form until it had pushed the Fermi level back. When neutral it costs about nothing, so it mixes freely with the host."]}, "run_times": {"this_property": ["Our DFT code, r²SCAN single point (8 atoms, 75 k-points): 11 s on 4 vCPUs (AMD EPYC).", "Our DFT code, HSE06 single point (8 atoms, 75 k-points): 30 s on 16 vCPUs (AMD EPYC).", "Our DFT code, r²SCAN single point with band energies (8 atoms, 5×5×5 k-mesh, bands at 4 k-points): 12 s on 4 vCPUs (AMD EPYC).", "Our DFT code, r²SCAN DFPT Γ-point phonons, permittivity and Born charges with their ground state (8 atoms, 147 k-points, further k-points of its own for the field's response): 46 s on 16 vCPUs (AMD EPYC).", "pydefect, finite-size charge corrections, 41 runs: 1 to 13 s each on 4 vCPUs (AMD EPYC), summing to 2.2 min.", "Its runs, timed or not, include those on the perfect crystal, and any on an element, but not those behind its hull of competing phases."]}}